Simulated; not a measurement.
{"material": "amorphous Sb₁₈Ge₁₄Se₆₈", "family": "selector and phase-change alloys", "design": {"base": "Se", "second": "Ge", "second_percent": 14, "third": "Sb", "third_percent": 18, "fourth": null, "fourth_percent": 0}, "nominal_atomic_percent": {"Ge": 14.0, "Sb": 18.0, "Se": 68.0}, "method": "One cell of this glass, which learned potentials quenched from the melt and DFT then relaxed. One cell's values scatter about the glass's. The melts were cooled under a load, which was chosen to bring six trial glasses near their measured densities. So fast a quench leaves more disorder than a real glass has, and the composition may really crystallise or unmix. VASP then calculated the cells in r²SCAN+rVV10 at one k-point, without spin. A cell counts as relaxed if no force is over 0.15 eV/Å. A learned potential proposes how the ions follow a strain or a field, and directions in which it slides are pinned. That can leave one cell's modulus a fifth too high. The moduli are Voigt's averages, an upper bound. Neighbours are counted within 0.4 Å of the sum of their covalent radii but not across four-membered rings, and their means are over the atoms. The mean bond length averages each kind of bond's median. The formation energy is from the elements' crystals and molecules, whose runs had their own cutoff and k-meshes, with no correction. The electrons' responses are plain r²SCAN's. The spectrum is of independent electrons on a finer mesh, with the empty bands raised by HSE06's shift. Tauc's line is fitted where α is 100,000 to 400,000 per cm. The index is at 1550 nm, from that spectrum alone. The index leaves out the defects' absorption, below the Tauc gap or under 0.25 eV in r²SCAN. A nearly gapless cell's index can be a fifth from the others'.", "check_against_measurements": {"summary": "Against measurements on chalcogenide films and glasses, this method's mean error, and its root-mean-square error in a change, were: density 3% low and 4% (32 cases, and 1 with no value); Young's modulus 14% low and 20% (32 cases); index 7% high and 11% (18 cases); dielectric constant κ 4% high and 24% (8 cases, and 2 with no value); Tauc gap 22% low and 29% (27 cases). Over amorphous materials of all sorts, they were 1% high and 2% for 50 bond lengths, and 1% high and 13% for 53 coordination numbers. Between like materials the Tauc gap did no better than predicting no change. There were too few cases to judge dielectric constant κ. No formation energy or thermal conductivity was compared.", "properties": {"density": {"bar": "met", "least_change_taken_as_resolved": "10%"}, "Young's modulus": {"bar": "missed, with an error in a change of 20%, against a bar of 13% and 44% for predicting no change", "least_change_taken_as_resolved": "22%"}, "refractive index": {"bar": "missed, with an error in a change of 11%, against a bar of 3.5% and 22% for predicting no change", "least_change_taken_as_resolved": "13%"}, "mean bond length": {"bar": "missed, with an error in a change of 2.7% among films, against a bar of 2% and 22% for predicting no change", "least_change_taken_as_resolved": "4%"}, "mean coordination number": {"bar": "missed, with an error in a change of 13% (15% among films), against a bar of 10% and 69% for predicting no change", "least_change_taken_as_resolved": "17%"}}, "failed": {"Tauc gap, between like materials": "an error in a change of 29%, against a bar of 9% and 24% for predicting no change"}}, "atoms_in_the_cell": {"Ge": 14, "Sb": 18, "Se": 68}, "density_g_per_cm3": 4.621, "youngs_modulus_gpa": 16.201, "mean_coordination": 2.48, "mean_bond_length_angstrom": 2.488, "formation_energy_ev_per_atom": -0.165, "refractive_index": 2.738, "tauc_gap_ev": 1.686, "bulk_modulus_gpa": 12.705, "shear_modulus_gpa": 6.292, "electronic_dielectric_constant": 8.435, "hse06_gap_between_levels_at_gamma_ev": 0.548, "failures": [], "structure_from_the_learned_potential": {"cubic_cell_side_angstrom": 14.477, "positions_angstrom": {"Ge": [[2.021, 9.929, 12.482], [2.856, 11.321, 4.182], [5.48, 3.619, 5.223], [8.18, 1.247, 0.531], [14.172, 2.927, 7.642], [1.838, 1.798, 0.539], [13.036, 10.909, 11.239], [2.107, 5.14, 8.955], [14.014, 6.621, 2.682], [10.515, 13.887, 1.167], [5.092, 9.274, 14.23], [10.118, 4.495, 11.225], [6.335, 13.387, 9.702], [10.754, 6.811, 3.91]], "Sb": [[1.264, 13.592, 12.776], [8.868, 5.974, 0.778], [0.03, 7.436, 10.646], [12.583, 1.682, 4.949], [4.519, 1.357, 12.72], [3.78, 11.454, 7.333], [4.279, 5.276, 11.457], [7.667, 9.448, 7.5], [13.912, 10.463, 5.018], [6.155, 0.59, 6.765], [11.003, 13.008, 6.65], [9.179, 7.655, 10.563], [11.515, 1.257, 9.464], [7.894, 13.186, 3.658], [13.078, 1.921, 1.253], [2.273, 4.774, 4.363], [5.686, 2.926, 1.991], [7.202, 11.012, 12.199]], "Se": [[9.937, 10.332, 8.577], [9.734, 1.338, 2.357], [8.529, 6.511, 3.317], [6.138, 0.344, 1.361], [9.858, 8.984, 5.943], [8.173, 5.658, 11.923], [9.428, 11.953, 1.947], [10.84, 11.063, 12.17], [12.173, 14.44, 11.65], [2.373, 0.908, 11.275], [2.715, 14.092, 0.486], [13.325, 3.104, 9.847], [1.459, 11.278, 8.584], [12.416, 6.061, 13.689], [11.507, 9.042, 3.288], [13.66, 13.097, 10.379], [0.852, 11.332, 2.985], [5.92, 3.069, 7.461], [9.528, 14.432, 13.541], [10.778, 6.82, 6.274], [11.094, 7.855, 13.038], [6.073, 11.014, 9.795], [5.94, 8.239, 1.719], [2.928, 5.846, 2.082], [4.548, 5.819, 5.151], [0.611, 7.038, 4.689], [2.963, 11.928, 11.726], [0.798, 2.038, 2.673], [6.252, 6.128, 0.736], [3.189, 13.217, 5.562], [9.845, 12.018, 10.276], [4.554, 11.356, 2.515], [7.544, 7.145, 8.596], [6.772, 13.873, 11.909], [3.488, 3.318, 14.286], [2.748, 8.987, 0.042], [0.031, 12.104, 6.953], [1.732, 4.623, 11.239], [6.017, 8.502, 12.226], [7.439, 3.264, 14.188], [14.155, 0.726, 6.754], [12.861, 13.785, 1.156], [10.292, 0.957, 5.937], [4.283, 6.036, 8.943], [2.414, 8.499, 10.662], [11.394, 3.955, 13.16], [13.117, 8.563, 1.653], [0.864, 5.61, 0.981], [5.334, 2.99, 10.846], [0.355, 6.557, 8.224], [12.085, 5.186, 2.847], [8.758, 11.969, 5.809], [14.219, 10.216, 13.175], [11.157, 6.076, 9.806], [2.048, 3.242, 7.568], [9.471, 8.476, 0.179], [7.441, 3.123, 4.018], [4.433, 14.326, 8.631], [5.613, 11.567, 14.159], [12.925, 4.063, 5.98], [0.011, 2.119, 13.548], [6.395, 11.044, 3.932], [9.377, 2.445, 10.34], [3.895, 2.214, 4.154], [12.389, 12.579, 4.505], [13.131, 9.388, 9.472], [3.037, 9.514, 5.664], [8.068, 14.412, 8.454]]}}, "structure_relaxed_by_dft": {"cubic_cell_side_angstrom": 14.554, "positions_angstrom": {"Ge": [[2.03, 10.004, 12.396], [2.784, 11.316, 4.177], [5.82, 3.713, 5.228], [8.194, 1.253, 0.455], [14.29, 2.768, 7.781], [1.825, 1.794, 0.543], [12.993, 10.843, 11.23], [2.122, 5.087, 9.103], [14.06, 6.772, 2.793], [10.576, 14.026, 1.119], [5.085, 9.269, 14.275], [10.129, 4.422, 11.291], [6.324, 13.465, 9.808], [10.873, 7.165, 4.055]], "Sb": [[1.158, 13.684, 12.739], [8.886, 5.863, 1.28], [0.036, 7.451, 10.688], [12.732, 1.535, 5.045], [4.433, 1.338, 12.721], [3.804, 11.581, 7.306], [4.346, 5.227, 11.552], [7.76, 9.632, 7.517], [13.81, 10.235, 4.814], [6.366, 0.559, 6.791], [10.957, 13.129, 6.616], [9.334, 7.612, 10.517], [11.543, 1.157, 9.578], [7.856, 13.368, 3.553], [13.197, 1.961, 1.462], [2.577, 4.656, 4.604], [5.711, 3.023, 1.803], [7.207, 10.981, 12.273]], "Se": [[9.938, 10.647, 8.666], [9.759, 1.399, 2.286], [8.591, 7.158, 3.538], [6.131, 0.368, 1.278], [9.979, 9.546, 5.913], [8.194, 5.671, 11.845], [9.426, 12.101, 1.883], [10.857, 11.013, 12.293], [12.347, 14.424, 11.736], [2.271, 0.947, 11.279], [2.666, 14.149, 0.342], [13.344, 3.012, 9.947], [1.427, 11.297, 8.59], [12.594, 5.816, 13.666], [11.758, 9.363, 3.012], [13.595, 12.999, 10.301], [0.775, 11.175, 2.928], [6.522, 3.069, 7.384], [9.605, 0.023, 13.544], [11.177, 7.479, 6.346], [11.212, 7.652, 13.191], [6.025, 11.085, 9.894], [5.749, 8.203, 1.762], [2.948, 5.899, 2.363], [4.804, 5.865, 5.281], [0.35, 7.566, 4.788], [2.929, 12.064, 11.718], [0.935, 1.908, 2.753], [6.319, 6.138, 0.787], [3.026, 13.259, 5.529], [9.831, 12.155, 10.488], [4.445, 11.432, 2.464], [7.778, 7.251, 8.454], [6.699, 14.016, 12.007], [3.424, 3.37, 14.363], [2.73, 8.921, 14.391], [14.502, 11.768, 6.928], [1.759, 4.712, 11.418], [6.154, 8.468, 12.347], [7.36, 3.286, 14.207], [14.188, 0.537, 6.951], [12.926, 13.907, 1.224], [10.353, 1.053, 5.962], [4.298, 5.992, 9.032], [2.365, 8.646, 10.506], [11.269, 3.888, 13.346], [13.303, 8.605, 1.455], [0.876, 5.531, 1.302], [5.2, 2.928, 10.789], [0.358, 6.453, 8.301], [12.057, 5.427, 3.006], [8.654, 12.192, 5.774], [14.303, 10.236, 13.119], [11.271, 5.926, 9.875], [2.093, 3.097, 7.82], [9.767, 8.196, 0.427], [7.597, 3.355, 3.729], [4.519, 14.455, 8.571], [5.541, 11.578, 14.133], [13.13, 3.929, 6.077], [14.48, 2.284, 13.774], [6.339, 11.225, 3.852], [9.399, 2.372, 10.418], [3.994, 2.372, 4.413], [12.425, 12.68, 4.539], [13.037, 9.255, 9.503], [3.142, 9.565, 5.694], [8.135, 14.382, 8.566]]}}, "run_times": ["melt and quench on a learned NEP in LAMMPS, and an anneal on PET-MAD-S 1.6, 6 runs (100 atoms): 1,057 to 1,222 s each on 4 vCPUs (AMD EPYC).", "r²SCAN+rVV10 relaxation in VASP, 6 runs (100 atoms): 393 to 1,211 s each on 16 vCPUs (AMD EPYC, Intel Xeon).", "r²SCAN response to a field in VASP, with no result, 3 runs: 79 to 147 s each on 16 vCPUs (AMD EPYC, Intel Xeon).", "r²SCAN+rVV10 elastic constants in VASP, 6 runs (100 atoms): 704 to 1,380 s each on 16 vCPUs (AMD EPYC, Intel Xeon).", "HSE06 levels in VASP, 4 runs (100 atoms): 166 to 777 s each on 16 vCPUs (AMD EPYC).", "r²SCAN optical spectrum in VASP, 4 runs (100 atoms): 443 to 633 s each on 16 vCPUs (AMD EPYC, Intel Xeon).", "r²SCAN response to a field in VASP (100 atoms): 2,219 s on 16 vCPUs (Intel Xeon).", "r²SCAN+rVV10 force constants in VASP (100 atoms): 930 s on 16 vCPUs (Intel Xeon)."]}